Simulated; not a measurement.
{"step": "HCOOH* → CHOH* + O*", "covered_by": "(CH3)3CN*, 5 in the cell, or 2.9 a nm²", "face": "Mo(110)", "about": "Part of a network of reactions for the thermal atomic layer deposition of Mo on itself. The slab was cut from the crystal at rev-vdW-DF2's lattice (a = 3.149 Å), and is 6.7 Å thick, with its lowest 50% of atoms held. In rev-vdW-DF2's tests of this slab with Cl, CO and an adatom, a finer k-mesh than the energies' moved an energy of adsorption by up to 0.03 eV (1.5%), a wider cell (where the site was the same) by 0.02 eV (0.8%), and more held layers by 0.02 eV (0.9%), where the percentages are of those energies' mean size. ", "method": "Plane-wave PAW DFT in our DFT code. rev-vdW-DF2 made the structures and vibrations, from starts that learned potentials proposed, and r²SCAN+rVV10, optB88-vdW and RPBE are single points on those structures. optB88-vdW is close kin to rev-vdW-DF2, so their agreement shows little. RPBE has no dispersion, so it binds large fragments too weakly, to the slab and to each other. A star marks what is adsorbed. Energies are electronic, with no zero-point energy unless they say so. PET-MAD ran with D3 dispersion. The slab is Mo100, with its lowest 50 atoms held, in a cell of 1.75 nm² by 25 Å, with a dipole correction. Its k-mesh is 2×2 shifted for structures and 3×3 for energies, which are extrapolated from a Gaussian smearing of 0.2 eV. Each energy had a search for lower electronic states. rev-vdW-DF2's also tested for a magnet, and the other methods have spin only where it found one. In a bond or a structure the slab's atoms are marked (s) and the layer's (l), and z is from the slab's highest atom under the layer alone. Atoms count as bonded within 1.22 times the sum of their covalent radii plus 0.1 Å, and hollows of different stacking aren't told apart. Wavenumbers are with the slab held still, so by the reduced mass the stretch of a bond to one of its atoms is too low, by up to about half where that atom is much the lighter. The layer is held still too, so the stretch of a heavy atom's bond to one of its light atoms can be several times too low. The layer's copies are spectators, and whatever the equation names is added to them. Every structure has that same count, which stay whole on the slab but are arranged anew, and its energy is taken against the layer alone, as its own search arranged it, which needn't be the lowest way. What is added can squeeze the spectators into the rest of a small cell, which can cost more than on a wide face at this coverage. Only a metal atom that is added, bare or in a complex, may bond to spectators, and not if one of its ligands is their like. Any other bond to one counts as another species, and so as another step. Whether such a layer would form, or last at a process's temperature, isn't tested here. Each reactant and product is at its lowest found, in a cell of its own with the whole layer.", "the_layer_alone_in_rev-vdW-DF2": {"copies_by_their_bonds": {"N to 3 Mo": 5}}, "search": "The learned potential PET-MAD began 18 scans and 40 guesses with the bonds half made, tried tops in 64 further arrangements of the spectators, and refined the lowest. DFT tried 4 of its lowest paths, and a lower one may exist. Moves between sites, of the spectators too, are taken to be faster than the step.", "known_errors": ["Against 15 barriers of small molecules on Ru, Rh, Ir and NiAl, derived from measurements (three are those of functionals that match molecular beams, one of them RPBE), the mean absolute error was 0.41 eV (46% of the mean size) in rev-vdW-DF2, 0.50 (55%) in r²SCAN+rVV10, 0.35 (39%) in optB88-vdW and 0.16 (18%) in RPBE. On average rev-vdW-DF2 put the 7 from the gas 0.56 eV (77%) too low, the 5 splittings on the surface 0.29 eV (31%) too low and the 3 recombinations 0.28 eV (22%) too high. In rev-vdW-DF2, 29 differences between them of over 0.2 eV (0.87 on average) were 58% off, and 86% had the right sign. So rev-vdW-DF2 missed our pass mark (0.2 eV and 25%, with differences under 50% off and 85% right in sign). RPBE met it. Trends between faces are barely tested. No measured case had a halogen, a precursor or a large ligand, or was on Mo or a silicide.", "That check is of clean faces. Among spectators only two values were checked, water's binding among O on Ru and CO's barrier to burning among O on Rh (with 0.44 of a layer, against the measured 0.5), and the mean absolute error was 0.18 eV (20% of the mean size) in rev-vdW-DF2, 0.33 (37%) in r²SCAN+rVV10, 0.18 (21%) in optB88-vdW and 0.27 (30%) in RPBE. These are too few for a pass.", "A lower arrangement may exist. A fragment that is no step's reactant has seldom had such a start.", "Of 161 random states and tops on covered faces, a search twice as long from another seed found one lower by over 0.1 eV for 29 (18%), by 1.12 eV at most, and only a higher one for 25. It found one for 1 of the 2 that had none.", "In 14 random cases with no spin in the narrower cells, VASP's r²SCAN+rVV10 gave the saddles' heights over their two ends within 0.008 eV of this program's on average (1.0% of their mean size), and 0.04 eV at worst."], "outcome": "The top is a saddle that was converged on DFT's forces, with a negative curvature along its mode. DFT relaxations from its two sides gave the structures before and after it. Those could stop at 0.05 eV/Å, so either may be a shelf and no true minimum.", "top_above_the_reactants_eV": {"covered": {"rev-vdW-DF2": 0.38, "r²SCAN+rVV10": 0.4, "optB88-vdW": 0.34, "RPBE": 0.35, "range": "0.06 eV, 16% of their mean size (0.06 eV without RPBE)"}, "clean": {"rev-vdW-DF2": 0.38, "r²SCAN+rVV10": 0.4, "optB88-vdW": 0.36, "RPBE": 0.39}}, "top_above_the_free_molecule_eV": {"covered": {"rev-vdW-DF2": -0.9, "r²SCAN+rVV10": -1.15, "optB88-vdW": -0.96, "RPBE": 0.48, "range": "1.63 eV, 187% of their mean size (0.25 eV without RPBE)", "signs": "differ, but only by RPBE's"}, "clean": {"rev-vdW-DF2": -1.31, "r²SCAN+rVV10": -1.54, "optB88-vdW": -1.36, "RPBE": -0.28}}, "top_above_the_products_eV": {"covered": {"rev-vdW-DF2": 1.8, "r²SCAN+rVV10": 1.88, "optB88-vdW": 1.78, "RPBE": 1.79, "range": "0.10 eV, 6% of their mean size (0.10 eV without RPBE)"}, "clean": {"rev-vdW-DF2": 1.51, "r²SCAN+rVV10": 1.61, "optB88-vdW": 1.46, "RPBE": 1.51}}, "reaction_energy_eV": {"covered": {"rev-vdW-DF2": -1.42, "r²SCAN+rVV10": -1.48, "optB88-vdW": -1.44, "RPBE": -1.45, "range": "0.06 eV, 4% of their mean size (0.06 eV without RPBE)", "signs": "agree"}, "clean": {"rev-vdW-DF2": -1.13, "r²SCAN+rVV10": -1.21, "optB88-vdW": -1.1, "RPBE": -1.12}}, "rise_of_the_top_from_the_clean_face_eV": {"rev-vdW-DF2": 0.42, "r²SCAN+rVV10": 0.39, "optB88-vdW": 0.4, "RPBE": 0.76, "range": "0.37 eV, 75% of their mean size (0.03 eV without RPBE)", "signs": "agree"}, "rates": {"about": "By transition-state theory, at kT/h over the highest in free energy of the top and the two sides, with no tunnelling, diffusion or count of equivalent paths. Where two fragments meet, a constant is per site, and is to be multiplied by both coverages. The adsorbate's atoms vibrate harmonically on a rigid slab, with imaginary modes and those under 50 cm⁻¹ raised to that, which understates the entropy of what is loosely bound. They leave out the layer's own vibrations and the entropy of its arrangements.", "°C": [200, 300, 400], "forward": {"rev-vdW-DF2_zero_point_change_to_the_top_eV": -0.05, "rev-vdW-DF2_prefactor_over_the_top_at_300_°C_per_s": "9.1e+12", "log10_rate_constant_per_s": {"rev-vdW-DF2": [9.4, 10.1, 10.5], "r²SCAN+rVV10": [9.2, 9.9, 10.4], "optB88-vdW": [9.8, 10.4, 10.8], "RPBE": [9.8, 10.4, 10.8], "range": [0.6, 0.5, 0.4], "range_without_RPBE": [0.6, 0.5, 0.4]}}, "backward": {"rev-vdW-DF2_zero_point_change_to_the_top_eV": 0.03, "rev-vdW-DF2_prefactor_over_the_top_at_300_°C_per_s": "4.8e+12", "log10_rate_constant_per_s": {"rev-vdW-DF2": [-6.9, -3.5, -1.1], "r²SCAN+rVV10": [-7.7, -4.2, -1.7], "optB88-vdW": [-6.6, -3.3, -0.9], "RPBE": [-6.8, -3.4, -1.0], "range": [1.1, 0.9, 0.8], "range_without_RPBE": [1.1, 0.9, 0.8]}}, "from_the_gas": {"about": "Of an ideal gas that is trapped at every collision, and then either leaves or takes this step, on 15 sites a nm². It assumes a free way to where the path begins, which may be a ready hole in the layer, so the real chance may be orders of magnitude lower.", "collisions_per_site_and_s_at_10_Pa": [12000.0, 11000.0, 10000.0], "log10_chance_per_collision_if_the_way_in_is_free": {"rev-vdW-DF2": [0.0, 0.0, 0.0], "r²SCAN+rVV10": [0.0, 0.0, 0.0], "optB88-vdW": [0.0, 0.0, 0.0], "RPBE": [-9.7, -8.8, -8.1], "range": [9.7, 8.8, 8.1], "range_without_RPBE": [0.0, 0.0, 0.0]}}}, "in_rev-vdW-DF2": {"apart": {"HCOOH*": "O to 2 Mo; C to 3 Mo; O to 1 Mo", "CHOH*": "C to 3 Mo; H to 1 Mo; O to 1 Mo", "O*": "O to 3 Mo"}, "along_the_path": {"before": {"eV_against_the_top_on_the_structures_mesh": -0.35, "parting_O1–C2_Å": 1.42, "bonded": "O to 2 Mo; C to 3 Mo; O to 1 Mo"}, "top": {"eV_against_the_top_on_the_structures_mesh": 0.0, "parting_O1–C2_Å": 1.77, "bonded": "O to 3 Mo; C to 2 Mo; O to 1 Mo"}, "after": {"eV_against_the_top_on_the_structures_mesh": -0.69, "parting_O1–C2_Å": 2.48, "bonded": "O to 3 Mo; C to 2 Mo; O to 1 Mo"}}, "at_the_top": {"bonds_to_the_slab_Å": {"O1–Mo(s)": [2.08, 2.14, 2.28], "C2–Mo(s)": [2.18, 2.53], "O4–Mo(s)": [2.37]}, "own_bonds_Å": {"O1–C2": 1.77, "C2–H3": 1.1, "C2–O4": 1.42, "O4–H5": 0.99}, "bader_charge_e": -1.24, "bader_charges_e": {"O1": -1.04, "C2": 0.29, "H3": 0.04, "O4": -1.07, "H5": 0.55}, "work_function_eV": {"the_layer_alone": 3.5, "with_it": 3.36}, "wavenumbers_cm-1": "458i 159 171 232 284 325 445 463 628 889 1037 1138 1289 2948 3426", "to_the_nearest_spectators_Å": ["H3–H(l) 2.13", "H3–H(l) 2.23", "H5–H(l) 2.32"], "structure_Å": "O1 0.00 0.00 1.26; C2 1.14 -1.24 1.80; H3 1.48 -0.67 2.67; O4 0.20 -2.22 2.21; H5 -0.39 -1.86 2.91; Mo(s) 1.38 0.79 -0.08; Mo(s) -0.52 -1.82 -0.02; Mo(s) -1.41 0.84 -0.11; Mo(s) 2.36 -1.81 0.08; H(l) 3.31 -1.49 3.39; H(l) 3.43 0.42 2.68; H(l) -2.21 -0.42 2.81"}}, "notes": ["Some of the clean face's values are from a cell of another width.", "In RPBE the reactant lies above the free molecule at this structure, so barriers and rates from that state mean little there."], "doubts": ["The barrier to getting through the layer from the gas has no estimate here, and may be what limits this step.", "Some of these results are doubtful; see the notes after them."], "notes_on_the_results": {"doubts": ["In rev-vdW-DF2 1 of 5 starts of CHOH* on the clean face didn't stay as they were. The lowest of those became COH* + H*, 0.67 eV below the given state, which may be short-lived."]}, "run_times": ["a search for a fragment's layers with the learned potential PET-MAD (226 atoms): 4,236 s on 16 vCPUs (AMD EPYC).", "anneals by molecular dynamics, and relaxations with a learned potential, and not DFT (170 atoms): 142 s on one shared H100.", "relaxations with a learned potential, and not DFT (170 atoms): 2 s on one shared H100.", "rev-vdW-DF2 relaxation of a slab in our DFT code, 4 runs (170 atoms): 277 to 563 s each on 16 vCPUs (AMD EPYC).", "a run of our DFT code that needed more memory, 2 runs (170 to 175 atoms): 297 to 417 s each on 16 vCPUs (AMD EPYC, Intel Xeon).", "rev-vdW-DF2 single point on a slab in our DFT code, with a search for lower electronic states, 2 runs (170 to 175 atoms): 303 to 314 s each on 32 vCPUs (AMD EPYC).", "a search for a fragment's poses with the learned potential PET-MAD (105 atoms): 440 s on 16 vCPUs (AMD EPYC).", "a search for a step's saddles with the learned potential PET-MAD, 2 runs (105 to 175 atoms): 1,589 to 6,511 s each on 16 vCPUs (AMD EPYC, Intel Xeon).", "a search for a fragment's poses among spectators with the learned potential PET-MAD (175 atoms): 1,880 s on 16 vCPUs (Intel Xeon).", "rev-vdW-DF2 search for a saddle and its ends in our DFT code, with the learned potential PET-MAD choosing the steps (175 atoms): 4,272 s on 16 vCPUs (Intel Xeon).", "r²SCAN+rVV10 single point on a slab in our DFT code, with a search for lower electronic states, 2 runs (170 to 175 atoms): 345 to 655 s each on 16 vCPUs (AMD EPYC, Intel Xeon).", "optB88-vdW single point on a slab in our DFT code, with a search for lower electronic states, 2 runs (170 to 175 atoms): 108 to 348 s each on 16 vCPUs (AMD EPYC, Intel Xeon).", "RPBE single point on a slab in our DFT code, with a search for lower electronic states, 2 runs (170 to 175 atoms): 95 to 141 s each on 16 vCPUs (AMD EPYC).", "rev-vdW-DF2 single point on a slab in our DFT code, with a search for lower electronic states (170 atoms): 82 s on 16 vCPUs (AMD EPYC).", "rev-vdW-DF2 force constants of an adsorbate by finite differences in our DFT code (175 atoms): 4,090 s on 16 vCPUs (Intel Xeon)."]}